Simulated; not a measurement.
{"material": "amorphous Sc₀.₉Ba₀.₁O₁.₄₅ on 4H-SiC", "family": "amorphous insulators on GaN and silicon carbide", "design": {"channel": "4H-SiC", "host": "Sc", "guest": "Ba", "share": 0.1, "nitrogen": 0}, "what": "one periodic stack of amorphous Sc₀.₉Ba₀.₁O₁.₄₅ and 4H-SiC(0001), with two interfaces", "formula": "Ba4Sc36C120H24O70Si120", "method": "Quenched from the melt with the learned potential PET-MAD, and partly relaxed in r²SCAN with the channel's inner planes held. The barriers use this stack's line-up, HSE06 edges for the channel, and dielectric-dependent PBE0 edges for the vibrating glass. The channel is two mirrored halves, whose backs are capped with hydrogen and face each other across a gap.", "check_against_measurements": {"summary": "Barriers for holes were compared with 18 photoemission values from three groups, mostly of simple oxides on GaN. A change of insulator within one group's values was 0.63 eV off, against 1.03 eV for predicting no change, but among the metal oxides alone it was hardly better than predicting no change. Barriers for electrons failed the same check (1.6 eV off, no better than no change), and oxynitrides, the interface's own dipole and the other properties are unchecked.", "properties": {"barrier for holes": {"bar": "missed, with an error in a change of 0.63 eV, where 0.5 was allowed and predicting no change gives 1.03", "least_change_taken_as_resolved": "0.65 eV"}}, "failed": {"barrier for electrons": "an error in a change of 1.63 eV, against a bar of 0.50 and 1.60 for predicting no change"}}, "known_limit": "Against 12 measured cases on GaN and SiC, ten of this method's conduction edges were within about 0.8 eV, as often high as low. MgO's was about 3 eV too low, and that of an oxide of Al and Ti 1.5 eV too high. So a change in the barrier for electrons between insulators was no better than predicting none.", "caveats": ["By our own rule, a cell is partly crystallised if its cations' strongest Bragg peak is over half a perfect crystal's. Glassy ones have 0.15 to 0.4 of it, and some lie between.", "The hybrid's gaps of these glasses can miss those of real films by about 2 eV either way. Silica's is 9.9 eV against a measured 8.9 (Afanas'ev and Stesmans, 2000), and MgO's barriers on GaN are 2.3 eV for holes and 0.1 for electrons, against a measured 1.2 and 2.8 (Supardan and colleagues, 2019)."], "quench_ps": 13.8, "partly_crystallised": false, "strongest_bragg_peak_of_the_cations": 0.267, "barriers_ev": {"electrons": 0.939, "holes": 1.8}, "r2scan_gap_at_one_k_point_ev": 1.8, "largest_force_left_ev_angstrom": 0.115, "structure_from_learned_potential": {"lattice_angstrom": [[9.228, 5.328, 0.0], [-9.228, 5.328, 0.0], [0.0, 0.0, 46.661]], "sites_fractional": [["Si", 0.0079, 0.507, 0.5894], ["Si", 0.1732, 0.8361, 0.5883], ["Si", 0.0052, 0.0072, 0.5881], ["Si", 0.1722, 0.3378, 0.5891], ["Si", 0.3385, 0.6695, 0.5888], ["Si", 0.3395, 0.1717, 0.5873], ["Si", 0.5052, 0.5008, 0.5878], ["Si", 0.668, 0.8434, 0.5887], ["Si", 0.5, 0.0037, 0.5867], ["Si", 0.6714, 0.3343, 0.5868], ["Si", 0.8363, 0.6695, 0.5795], ["Si", 0.8366, 0.1704, 0.5883], ["C", 0.1716, 0.67, 0.5745], ["C", 0.3335, 0.0027, 0.5733], ["C", 0.1709, 0.1709, 0.5742], ["C", 0.3383, 0.5026, 0.5747], ["C", 0.5013, 0.8359, 0.5738], ["C", 0.5057, 0.3365, 0.5734], ["C", 0.6697, 0.673, 0.5746], ["C", 0.8376, 0.0043, 0.5743], ["C", 0.6707, 0.1686, 0.5734], ["C", 0.8389, 0.5031, 0.5738], ["C", 0.0046, 0.8377, 0.5747], ["C", 0.0039, 0.3381, 0.5752], ["Si", 0.1681, 0.6671, 0.5339], ["Si", 0.3333, 0.0002, 0.5333], ["Si", 0.1672, 0.1679, 0.5337], ["Si", 0.3336, 0.5, 0.534], ["Si", 0.4999, 0.8337, 0.5337], ["Si", 0.5002, 0.3332, 0.5333], ["Si", 0.6661, 0.6678, 0.5329], ["Si", 0.8339, 0.0013, 0.5338], ["Si", 0.6672, 0.1665, 0.5334], ["Si", 0.8344, 0.4995, 0.5327], ["Si", 0.0017, 0.835, 0.5329], ["Si", 0.0009, 0.3342, 0.5342], ["C", 0.1667, 0.5, 0.52], ["C", 0.3333, 0.8333, 0.52], ["C", 0.1667, 1.0, 0.52], ["C", 0.3333, 0.3333, 0.52], ["C", 0.5, 0.6667, 0.52], ["C", 0.5, 0.1667, 0.52], ["C", 0.6667, 0.5, 0.52], ["C", 0.8333, 0.8333, 0.52], ["C", 0.6667, 1.0, 0.52], ["C", 0.8333, 0.3333, 0.52], ["C", 0.0, 0.6667, 0.52], ["C", 0.0, 0.1667, 0.52], ["Si", 0.1667, 0.5, 0.4794], ["Si", 0.3333, 0.8333, 0.4794], ["Si", 0.1667, 1.0, 0.4794], ["Si", 0.3333, 0.3333, 0.4794], ["Si", 0.5, 0.6667, 0.4794], ["Si", 0.5, 0.1667, 0.4794], ["Si", 0.6667, 0.5, 0.4794], ["Si", 0.8333, 0.8333, 0.4794], ["Si", 0.6667, 1.0, 0.4794], ["Si", 0.8333, 0.3333, 0.4794], ["Si", 0.0, 0.6667, 0.4794], ["Si", 0.0, 0.1667, 0.4794], ["C", 0.1667, 0.6667, 0.4659], ["C", 0.3333, 0.0, 0.4659], ["C", 0.1667, 0.1667, 0.4659], ["C", 0.3333, 0.5, 0.4659], ["C", 0.5, 0.8333, 0.4659], ["C", 0.5, 0.3333, 0.4659], ["C", 0.6667, 0.6667, 0.4659], ["C", 0.8333, 0.0, 0.4659], ["C", 0.6667, 0.1667, 0.4659], ["C", 0.8333, 0.5, 0.4659], ["C", 0.0, 0.8333, 0.4659], ["C", 0.0, 0.3333, 0.4659], ["Si", 0.1667, 0.6667, 0.4254], ["Si", 0.3333, 0.0, 0.4254], ["Si", 0.1667, 0.1667, 0.4254], ["Si", 0.3333, 0.5, 0.4254], ["Si", 0.5, 0.8333, 0.4254], ["Si", 0.5, 0.3333, 0.4254], ["Si", 0.6667, 0.6667, 0.4254], ["Si", 0.8333, 0.0, 0.4254], ["Si", 0.6667, 0.1667, 0.4254], ["Si", 0.8333, 0.5, 0.4254], ["Si", 0.0, 0.8333, 0.4254], ["Si", 0.0, 0.3333, 0.4254], ["C", 1.0, 0.5, 0.412], ["C", 0.1667, 0.8333, 0.412], ["C", 0.0, 0.0, 0.412], ["C", 0.1667, 0.3333, 0.412], ["C", 0.3333, 0.6667, 0.412], ["C", 0.3333, 0.1667, 0.412], ["C", 0.5, 0.5, 0.412], ["C", 0.6667, 0.8333, 0.412], ["C", 0.5, 1.0, 0.412], ["C", 0.6667, 0.3333, 0.412], ["C", 0.8333, 0.6667, 0.412], ["C", 0.8333, 0.1667, 0.412], ["Si", 1.0, 0.5, 0.3715], ["Si", 0.1667, 0.8333, 0.3715], ["Si", 0.0, 0.0, 0.3715], ["Si", 0.1667, 0.3333, 0.3715], ["Si", 0.3333, 0.6667, 0.3715], ["Si", 0.3333, 0.1667, 0.3715], ["Si", 0.5, 0.5, 0.3715], ["Si", 0.6667, 0.8333, 0.3715], ["Si", 0.5, 1.0, 0.3715], ["Si", 0.6667, 0.3333, 0.3715], ["Si", 0.8333, 0.6667, 0.3715], ["Si", 0.8333, 0.1667, 0.3715], ["C", 0.1667, 0.6667, 0.3579], ["C", 0.3333, 0.0, 0.3579], ["C", 0.1667, 0.1667, 0.3579], ["C", 0.3333, 0.5, 0.3579], ["C", 0.5, 0.8333, 0.3579], ["C", 0.5, 0.3333, 0.3579], ["C", 0.6667, 0.6667, 0.3579], ["C", 0.8333, 0.0, 0.3579], ["C", 0.6667, 0.1667, 0.3579], ["C", 0.8333, 0.5, 0.3579], ["C", 0.0, 0.8333, 0.3579], ["C", 0.0, 0.3333, 0.3579], ["H", 0.1667, 0.6667, 0.335], ["H", 0.3333, 0.0, 0.335], ["H", 0.1667, 0.1667, 0.335], ["H", 0.3333, 0.5, 0.335], ["H", 0.5, 0.8333, 0.335], ["H", 0.5, 0.3333, 0.335], ["H", 0.6667, 0.6667, 0.335], ["H", 0.8333, 0.0, 0.335], ["H", 0.6667, 0.1667, 0.335], ["H", 0.8333, 0.5, 0.335], ["H", 0.0, 0.8333, 0.335], ["H", 0.0, 0.3333, 0.335], ["Si", 0.0006, 0.4993, 0.9984], ["Si", 0.163, 0.8304, 0.9991], ["Si", 0.9985, 0.9987, 0.0003], ["Si", 0.1665, 0.3295, 0.0011], ["Si", 0.3368, 0.6682, 0.0008], ["Si", 0.3313, 0.1628, 0.0006], ["Si", 0.4986, 0.4972, 0.9997], ["Si", 0.6661, 0.8344, 0.9992], ["Si", 0.4965, 0.9998, 0.0014], ["Si", 0.6679, 0.3318, 0.9995], ["Si", 0.8308, 0.6645, 0.9984], ["Si", 0.8309, 0.166, 0.9988], ["C", 0.1663, 0.6657, 0.0128], ["C", 0.3291, 0.9968, 0.0138], ["C", 0.166, 0.1639, 0.0138], ["C", 0.3329, 0.4983, 0.0137], ["C", 0.5011, 0.8347, 0.0138], ["C", 0.4994, 0.3306, 0.0131], ["C", 0.6652, 0.6662, 0.0124], ["C", 0.8328, 0.0003, 0.0129], ["C", 0.6659, 0.1659, 0.0136], ["C", 0.8342, 0.4996, 0.0123], ["C", 0.9974, 0.8311, 0.013], ["C", 0.9989, 0.332, 0.0126], ["Si", 0.1662, 0.6664, 0.0536], ["Si", 0.3324, 0.9993, 0.0541], ["Si", 0.1665, 0.1661, 0.0543], ["Si", 0.3333, 0.4997, 0.0541], ["Si", 0.5005, 0.8335, 0.0542], ["Si", 0.5, 0.3329, 0.0538], ["Si", 0.6666, 0.6668, 0.0534], ["Si", 0.8331, 0.0001, 0.0537], ["Si", 0.6668, 0.1668, 0.0539], ["Si", 0.8337, 0.5001, 0.0534], ["Si", 0.9994, 0.8326, 0.0536], ["Si", 0.9995, 0.3333, 0.0536], ["C", 0.1667, 0.5, 0.0673], ["C", 0.3333, 0.8333, 0.0673], ["C", 0.1667, 1.0, 0.0673], ["C", 0.3333, 0.3333, 0.0673], ["C", 0.5, 0.6667, 0.0673], ["C", 0.5, 0.1667, 0.0673], ["C", 0.6667, 0.5, 0.0673], ["C", 0.8333, 0.8333, 0.0673], ["C", 0.6667, 1.0, 0.0673], ["C", 0.8333, 0.3333, 0.0673], ["C", 0.0, 0.6667, 0.0673], ["C", 0.0, 0.1667, 0.0673], ["Si", 0.1667, 0.5, 0.1079], ["Si", 0.3333, 0.8333, 0.1079], ["Si", 0.1667, 1.0, 0.1079], ["Si", 0.3333, 0.3333, 0.1079], ["Si", 0.5, 0.6667, 0.1079], ["Si", 0.5, 0.1667, 0.1079], ["Si", 0.6667, 0.5, 0.1079], ["Si", 0.8333, 0.8333, 0.1079], ["Si", 0.6667, 1.0, 0.1079], ["Si", 0.8333, 0.3333, 0.1079], ["Si", 0.0, 0.6667, 0.1079], ["Si", 0.0, 0.1667, 0.1079], ["C", 0.1667, 0.6667, 0.1214], ["C", 0.3333, 0.0, 0.1214], ["C", 0.1667, 0.1667, 0.1214], ["C", 0.3333, 0.5, 0.1214], ["C", 0.5, 0.8333, 0.1214], ["C", 0.5, 0.3333, 0.1214], ["C", 0.6667, 0.6667, 0.1214], ["C", 0.8333, 0.0, 0.1214], ["C", 0.6667, 0.1667, 0.1214], ["C", 0.8333, 0.5, 0.1214], ["C", 0.0, 0.8333, 0.1214], ["C", 0.0, 0.3333, 0.1214], ["Si", 0.1667, 0.6667, 0.1619], ["Si", 0.3333, 0.0, 0.1619], ["Si", 0.1667, 0.1667, 0.1619], ["Si", 0.3333, 0.5, 0.1619], ["Si", 0.5, 0.8333, 0.1619], ["Si", 0.5, 0.3333, 0.1619], ["Si", 0.6667, 0.6667, 0.1619], ["Si", 0.8333, 0.0, 0.1619], ["Si", 0.6667, 0.1667, 0.1619], ["Si", 0.8333, 0.5, 0.1619], ["Si", 0.0, 0.8333, 0.1619], ["Si", 0.0, 0.3333, 0.1619], ["C", 1.0, 0.5, 0.1753], ["C", 0.1667, 0.8333, 0.1753], ["C", 0.0, 0.0, 0.1753], ["C", 0.1667, 0.3333, 0.1753], ["C", 0.3333, 0.6667, 0.1753], ["C", 0.3333, 0.1667, 0.1753], ["C", 0.5, 0.5, 0.1753], ["C", 0.6667, 0.8333, 0.1753], ["C", 0.5, 1.0, 0.1753], ["C", 0.6667, 0.3333, 0.1753], ["C", 0.8333, 0.6667, 0.1753], ["C", 0.8333, 0.1667, 0.1753], ["Si", 1.0, 0.5, 0.2158], ["Si", 0.1667, 0.8333, 0.2158], ["Si", 0.0, 0.0, 0.2158], ["Si", 0.1667, 0.3333, 0.2158], ["Si", 0.3333, 0.6667, 0.2158], ["Si", 0.3333, 0.1667, 0.2158], ["Si", 0.5, 0.5, 0.2158], ["Si", 0.6667, 0.8333, 0.2158], ["Si", 0.5, 1.0, 0.2158], ["Si", 0.6667, 0.3333, 0.2158], ["Si", 0.8333, 0.6667, 0.2158], ["Si", 0.8333, 0.1667, 0.2158], ["C", 0.1667, 0.6667, 0.2294], ["C", 0.3333, 0.0, 0.2294], ["C", 0.1667, 0.1667, 0.2294], ["C", 0.3333, 0.5, 0.2294], ["C", 0.5, 0.8333, 0.2294], ["C", 0.5, 0.3333, 0.2294], ["C", 0.6667, 0.6667, 0.2294], ["C", 0.8333, 0.0, 0.2294], ["C", 0.6667, 0.1667, 0.2294], ["C", 0.8333, 0.5, 0.2294], ["C", 0.0, 0.8333, 0.2294], ["C", 0.0, 0.3333, 0.2294], ["H", 0.1667, 0.6667, 0.2523], ["H", 0.3333, 0.0, 0.2523], ["H", 0.1667, 0.1667, 0.2523], ["H", 0.3333, 0.5, 0.2523], ["H", 0.5, 0.8333, 0.2523], ["H", 0.5, 0.3333, 0.2523], ["H", 0.6667, 0.6667, 0.2523], ["H", 0.8333, 0.0, 0.2523], ["H", 0.6667, 0.1667, 0.2523], ["H", 0.8333, 0.5, 0.2523], ["H", 0.0, 0.8333, 0.2523], ["H", 0.0, 0.3333, 0.2523], ["Sc", 0.1145, 0.4461, 0.7048], ["Sc", 0.5458, 0.2852, 0.7495], ["O", 0.1254, 0.1199, 0.6749], ["O", 0.6681, 0.3307, 0.9644], ["O", 0.3957, 0.8563, 0.9115], ["O", 0.6662, 0.8568, 0.6232], ["Sc", 0.8322, 0.3156, 0.7697], ["O", 0.2409, 0.5303, 0.9061], ["O", 0.8322, 0.6695, 0.9634], ["O", 0.5609, 0.9817, 0.8387], ["Ba", 0.8292, 0.3804, 0.9167], ["O", 0.1715, 0.8376, 0.6232], ["O", 0.522, 0.5064, 0.6222], ["Sc", 0.5973, 0.9379, 0.7657], ["O", 0.4772, 0.1503, 0.913], ["Sc", 0.1888, 0.5025, 0.9472], ["O", 0.0094, 0.5194, 0.6242], ["O", 0.7251, 0.4793, 0.6682], ["O", 0.7317, 0.3261, 0.7323], ["Sc", 0.3589, 0.9687, 0.7068], ["Sc", 0.2177, 0.7015, 0.6558], ["O", 0.9582, 0.2938, 0.6778], ["Sc", 0.8713, 0.0252, 0.89], ["Sc", 0.0252, 0.7222, 0.7077], ["Sc", 0.6488, 0.5456, 0.7], ["O", 0.8372, 0.1651, 0.6238], ["O", 0.0366, 0.4718, 0.7846], ["Sc", 0.1327, 0.3598, 0.7637], ["O", 0.1682, 0.8527, 0.6789], ["O", 0.7017, 0.0513, 0.9016], ["O", 0.439, 0.3889, 0.6766], ["O", 0.1574, 0.8328, 0.9639], ["O", 0.0153, 0.0108, 0.6232], ["Sc", 0.637, 0.0189, 0.6485], ["O", 0.9505, 0.2827, 0.738], ["O", 0.5749, 0.7673, 0.7432], ["O", 0.3023, 0.8915, 0.8619], ["O", 0.6629, 0.8463, 0.9639], ["Ba", 0.051, 0.8571, 0.8553], ["O", 0.3331, 0.3106, 0.9135], ["O", 0.1544, 0.9795, 0.9172], ["O", 0.7516, 0.997, 0.6828], ["O", 0.3273, 0.1568, 0.9647], ["O", 0.2939, 0.6286, 0.8431], ["Sc", 0.9728, 0.8364, 0.9398], ["Sc", 0.9408, 0.1807, 0.8231], ["O", 0.2619, 0.5562, 0.676], ["Sc", 0.5052, 0.3248, 0.9426], ["O", 0.6283, 0.4485, 0.9081], ["Sc", 0.2478, 0.697, 0.8826], ["Sc", 0.6504, 0.1868, 0.8228], ["O", 0.6764, 0.2067, 0.6704], ["O", 0.9214, 0.0274, 0.8499], ["O", 0.0045, 0.0035, 0.9648], ["Sc", 0.5354, 0.2921, 0.6528], ["Sc", 0.359, 0.8249, 0.8251], ["O", 0.5373, 0.4581, 0.7364], ["Sc", 0.6485, 0.0039, 0.9437], ["Ba", 0.576, 0.6582, 0.9222], ["O", 0.3667, 0.1349, 0.7311], ["Sc", 0.5103, 0.0245, 0.8796], ["O", 0.627, 0.2738, 0.787], ["Sc", 0.2959, 0.2323, 0.7024], ["Sc", 0.0489, 0.5209, 0.8321], ["O", 0.8574, 0.3227, 0.829], ["Sc", 0.7754, 0.1855, 0.7065], ["Sc", 0.4793, 0.3064, 0.8819], ["O", 0.5715, 0.2213, 0.859], ["O", 0.0118, 0.4964, 0.9628], ["Sc", 0.2066, 0.3532, 0.8846], ["O", 0.3817, 0.1177, 0.6761], ["O", 0.4967, 0.4859, 0.9647], ["O", 0.7664, 0.1114, 0.7889], ["O", 0.3648, 0.3696, 0.856], ["O", 0.229, 0.5738, 0.7409], ["O", 0.3518, 0.178, 0.6221], ["Sc", 0.42, 0.5563, 0.7454], ["O", 0.1828, 0.8111, 0.7368], ["O", 0.3377, 0.6642, 0.6238], ["Sc", 0.3252, 0.9689, 0.9358], ["O", 0.4025, 0.8395, 0.7828], ["O", 0.3447, 0.6652, 0.9658], ["O", 0.139, 0.7284, 0.8121], ["O", 0.4959, 0.0101, 0.6209], ["Sc", 0.4087, 0.539, 0.6535], ["Sc", 0.1632, 0.1614, 0.937], ["O", 0.8147, 0.1607, 0.9637], ["O", 0.5742, 0.671, 0.6809], ["O", 0.58, 0.0156, 0.7278], ["O", 0.0235, 0.5636, 0.6848], ["O", 0.2359, 0.3521, 0.7263], ["O", 0.0988, 0.3575, 0.8484], ["O", 0.1157, 0.2456, 0.7995], ["O", 0.1687, 0.3234, 0.9655], ["O", 0.4875, 0.0004, 0.9661], ["O", 0.8425, 0.7181, 0.7061], ["Ba", 0.8203, 0.7801, 0.6528], ["O", 0.689, 0.3405, 0.621], ["Sc", 0.0177, 0.1876, 0.6499], ["Sc", 0.2795, 0.4207, 0.823], ["Sc", 0.5786, 0.8402, 0.702], ["O", 0.04, 0.6082, 0.8717], ["O", 0.0416, 0.1976, 0.9075], ["O", 0.4361, 0.8663, 0.6777], ["Sc", 0.2096, 0.0187, 0.6498], ["Sc", 0.8584, 0.4037, 0.6556], ["Sc", 0.1941, 0.6981, 0.7692], ["O", 0.3472, 0.4909, 0.7838], ["O", 0.8501, 0.8444, 0.907], ["O", 0.1733, 0.3354, 0.6242]]}, "structure_after_r2scan": {"lattice_angstrom": [[9.228, 5.328, 0.0], [-9.228, 5.328, 0.0], [0.0, 0.0, 46.661]], "sites_fractional": [["Si", 0.0063, 0.5058, 0.5895], ["Si", 0.1725, 0.8345, 0.5884], ["Si", 0.0039, 0.0057, 0.588], ["Si", 0.1728, 0.3374, 0.5887], ["Si", 0.3372, 0.6682, 0.5889], ["Si", 0.3382, 0.1701, 0.5875], ["Si", 0.5053, 0.5011, 0.5878], ["Si", 0.6681, 0.8429, 0.5881], ["Si", 0.499, 0.0024, 0.587], ["Si", 0.6698, 0.333, 0.5869], ["Si", 0.8358, 0.6682, 0.5789], ["Si", 0.8362, 0.1696, 0.5877], ["C", 0.1704, 0.6685, 0.5746], ["C", 0.333, 0.0017, 0.5735], ["C", 0.1702, 0.1698, 0.5743], ["C", 0.3383, 0.5025, 0.5746], ["C", 0.5003, 0.8349, 0.5739], ["C", 0.5045, 0.3356, 0.5737], ["C", 0.6697, 0.6726, 0.5744], ["C", 0.8374, 0.0037, 0.574], ["C", 0.6696, 0.1675, 0.5735], ["C", 0.8376, 0.5016, 0.5738], ["C", 0.0042, 0.8368, 0.5747], ["C", 0.004, 0.3377, 0.5753], ["Si", 0.168, 0.6668, 0.534], ["Si", 0.3333, 1.0, 0.5335], ["Si", 0.1671, 0.1676, 0.5338], ["Si", 0.3335, 0.4998, 0.534], ["Si", 0.4996, 0.8336, 0.5337], ["Si", 0.4998, 0.3328, 0.5335], ["Si", 0.6662, 0.6677, 0.5328], ["Si", 0.834, 0.0013, 0.5337], ["Si", 0.6668, 0.1662, 0.5334], ["Si", 0.8341, 0.4993, 0.5327], ["Si", 0.0015, 0.8347, 0.5328], ["Si", 0.0011, 0.3343, 0.5342], ["C", 0.1667, 0.5, 0.52], ["C", 0.3333, 0.8333, 0.52], ["C", 0.1667, 1.0, 0.52], ["C", 0.3333, 0.3333, 0.52], ["C", 0.5, 0.6667, 0.52], ["C", 0.5, 0.1667, 0.52], ["C", 0.6667, 0.5, 0.52], ["C", 0.8333, 0.8333, 0.52], ["C", 0.6667, 1.0, 0.52], ["C", 0.8333, 0.3333, 0.52], ["C", 0.0, 0.6667, 0.52], ["C", 0.0, 0.1667, 0.52], ["Si", 0.1667, 0.5, 0.4794], ["Si", 0.3333, 0.8333, 0.4794], ["Si", 0.1667, 1.0, 0.4794], ["Si", 0.3333, 0.3333, 0.4794], ["Si", 0.5, 0.6667, 0.4794], ["Si", 0.5, 0.1667, 0.4794], ["Si", 0.6667, 0.5, 0.4794], ["Si", 0.8333, 0.8333, 0.4794], ["Si", 0.6667, 1.0, 0.4794], ["Si", 0.8333, 0.3333, 0.4794], ["Si", 0.0, 0.6667, 0.4794], ["Si", 0.0, 0.1667, 0.4794], ["C", 0.1667, 0.6667, 0.4659], ["C", 0.3333, 0.0, 0.4659], ["C", 0.1667, 0.1667, 0.4659], ["C", 0.3333, 0.5, 0.4659], ["C", 0.5, 0.8333, 0.4659], ["C", 0.5, 0.3333, 0.4659], ["C", 0.6667, 0.6667, 0.4659], ["C", 0.8333, 0.0, 0.4659], ["C", 0.6667, 0.1667, 0.4659], ["C", 0.8333, 0.5, 0.4659], ["C", 0.0, 0.8333, 0.4659], ["C", 0.0, 0.3333, 0.4659], ["Si", 0.1667, 0.6667, 0.4254], ["Si", 0.3333, 0.0, 0.4254], ["Si", 0.1667, 0.1667, 0.4254], ["Si", 0.3333, 0.5, 0.4254], ["Si", 0.5, 0.8333, 0.4254], ["Si", 0.5, 0.3333, 0.4254], ["Si", 0.6667, 0.6667, 0.4254], ["Si", 0.8333, 0.0, 0.4254], ["Si", 0.6667, 0.1667, 0.4254], ["Si", 0.8333, 0.5, 0.4254], ["Si", 0.0, 0.8333, 0.4254], ["Si", 0.0, 0.3333, 0.4254], ["C", 1.0, 0.5, 0.412], ["C", 0.1667, 0.8333, 0.412], ["C", 0.0, 0.0, 0.412], ["C", 0.1667, 0.3333, 0.412], ["C", 0.3333, 0.6667, 0.412], ["C", 0.3333, 0.1667, 0.412], ["C", 0.5, 0.5, 0.412], ["C", 0.6667, 0.8333, 0.412], ["C", 0.5, 1.0, 0.412], ["C", 0.6667, 0.3333, 0.412], ["C", 0.8333, 0.6667, 0.412], ["C", 0.8333, 0.1667, 0.412], ["Si", 1.0, 0.5, 0.3715], ["Si", 0.1667, 0.8333, 0.3715], ["Si", 0.0, 0.0, 0.3715], ["Si", 0.1667, 0.3333, 0.3715], ["Si", 0.3333, 0.6667, 0.3715], ["Si", 0.3333, 0.1667, 0.3715], ["Si", 0.5, 0.5, 0.3715], ["Si", 0.6667, 0.8333, 0.3715], ["Si", 0.5, 1.0, 0.3715], ["Si", 0.6667, 0.3333, 0.3715], ["Si", 0.8333, 0.6667, 0.3715], ["Si", 0.8333, 0.1667, 0.3715], ["C", 0.1667, 0.6667, 0.3579], ["C", 0.3333, 0.0, 0.3579], ["C", 0.1667, 0.1667, 0.3579], ["C", 0.3333, 0.5, 0.3579], ["C", 0.5, 0.8333, 0.3579], ["C", 0.5, 0.3333, 0.3579], ["C", 0.6667, 0.6667, 0.3579], ["C", 0.8333, 0.0, 0.3579], ["C", 0.6667, 0.1667, 0.3579], ["C", 0.8333, 0.5, 0.3579], ["C", 0.0, 0.8333, 0.3579], ["C", 0.0, 0.3333, 0.3579], ["H", 0.1667, 0.6667, 0.335], ["H", 0.3333, 0.0, 0.335], ["H", 0.1667, 0.1667, 0.335], ["H", 0.3333, 0.5, 0.335], ["H", 0.5, 0.8333, 0.335], ["H", 0.5, 0.3333, 0.335], ["H", 0.6667, 0.6667, 0.335], ["H", 0.8333, 0.0, 0.335], ["H", 0.6667, 0.1667, 0.335], ["H", 0.8333, 0.5, 0.335], ["H", 0.0, 0.8333, 0.335], ["H", 0.0, 0.3333, 0.335], ["Si", 0.9978, 0.4976, 0.9988], ["Si", 0.16, 0.8283, 0.9994], ["Si", 0.9957, 0.9967, 0.0005], ["Si", 0.1638, 0.3278, 0.0011], ["Si", 0.3343, 0.6662, 0.0007], ["Si", 0.3288, 0.1613, 0.0005], ["Si", 0.4963, 0.4958, 0.9996], ["Si", 0.6638, 0.8325, 0.9994], ["Si", 0.4939, 0.9977, 0.0014], ["Si", 0.6649, 0.33, 0.9994], ["Si", 0.8283, 0.6626, 0.9986], ["Si", 0.829, 0.1648, 0.9992], ["C", 0.1645, 0.6643, 0.0128], ["C", 0.3271, 0.9954, 0.0137], ["C", 0.1637, 0.1624, 0.0138], ["C", 0.3308, 0.4968, 0.0137], ["C", 0.4988, 0.8329, 0.0138], ["C", 0.4972, 0.3294, 0.0131], ["C", 0.663, 0.6646, 0.0125], ["C", 0.8307, 0.9988, 0.013], ["C", 0.6635, 0.1643, 0.0136], ["C", 0.8316, 0.4978, 0.0124], ["C", 0.995, 0.8295, 0.0132], ["C", 0.9971, 0.3308, 0.0128], ["Si", 0.1659, 0.6662, 0.0536], ["Si", 0.332, 0.999, 0.0541], ["Si", 0.1662, 0.1658, 0.0542], ["Si", 0.333, 0.4994, 0.054], ["Si", 0.4999, 0.8331, 0.0541], ["Si", 0.4995, 0.3325, 0.0537], ["Si", 0.666, 0.6664, 0.0534], ["Si", 0.8327, 0.9997, 0.0537], ["Si", 0.6663, 0.1664, 0.0539], ["Si", 0.8332, 0.4997, 0.0533], ["Si", 0.9989, 0.8323, 0.0537], ["Si", 0.9991, 0.3328, 0.0536], ["C", 0.1667, 0.5, 0.0673], ["C", 0.3333, 0.8333, 0.0673], ["C", 0.1667, 1.0, 0.0673], ["C", 0.3333, 0.3333, 0.0673], ["C", 0.5, 0.6667, 0.0673], ["C", 0.5, 0.1667, 0.0673], ["C", 0.6667, 0.5, 0.0673], ["C", 0.8333, 0.8333, 0.0673], ["C", 0.6667, 1.0, 0.0673], ["C", 0.8333, 0.3333, 0.0673], ["C", 0.0, 0.6667, 0.0673], ["C", 0.0, 0.1667, 0.0673], ["Si", 0.1667, 0.5, 0.1079], ["Si", 0.3333, 0.8333, 0.1079], ["Si", 0.1667, 1.0, 0.1079], ["Si", 0.3333, 0.3333, 0.1079], ["Si", 0.5, 0.6667, 0.1079], ["Si", 0.5, 0.1667, 0.1079], ["Si", 0.6667, 0.5, 0.1079], ["Si", 0.8333, 0.8333, 0.1079], ["Si", 0.6667, 1.0, 0.1079], ["Si", 0.8333, 0.3333, 0.1079], ["Si", 0.0, 0.6667, 0.1079], ["Si", 0.0, 0.1667, 0.1079], ["C", 0.1667, 0.6667, 0.1214], ["C", 0.3333, 0.0, 0.1214], ["C", 0.1667, 0.1667, 0.1214], ["C", 0.3333, 0.5, 0.1214], ["C", 0.5, 0.8333, 0.1214], ["C", 0.5, 0.3333, 0.1214], ["C", 0.6667, 0.6667, 0.1214], ["C", 0.8333, 0.0, 0.1214], ["C", 0.6667, 0.1667, 0.1214], ["C", 0.8333, 0.5, 0.1214], ["C", 0.0, 0.8333, 0.1214], ["C", 0.0, 0.3333, 0.1214], ["Si", 0.1667, 0.6667, 0.1619], ["Si", 0.3333, 0.0, 0.1619], ["Si", 0.1667, 0.1667, 0.1619], ["Si", 0.3333, 0.5, 0.1619], ["Si", 0.5, 0.8333, 0.1619], ["Si", 0.5, 0.3333, 0.1619], ["Si", 0.6667, 0.6667, 0.1619], ["Si", 0.8333, 0.0, 0.1619], ["Si", 0.6667, 0.1667, 0.1619], ["Si", 0.8333, 0.5, 0.1619], ["Si", 0.0, 0.8333, 0.1619], ["Si", 0.0, 0.3333, 0.1619], ["C", 1.0, 0.5, 0.1753], ["C", 0.1667, 0.8333, 0.1753], ["C", 0.0, 0.0, 0.1753], ["C", 0.1667, 0.3333, 0.1753], ["C", 0.3333, 0.6667, 0.1753], ["C", 0.3333, 0.1667, 0.1753], ["C", 0.5, 0.5, 0.1753], ["C", 0.6667, 0.8333, 0.1753], ["C", 0.5, 1.0, 0.1753], ["C", 0.6667, 0.3333, 0.1753], ["C", 0.8333, 0.6667, 0.1753], ["C", 0.8333, 0.1667, 0.1753], ["Si", 1.0, 0.5, 0.2158], ["Si", 0.1667, 0.8333, 0.2158], ["Si", 0.0, 0.0, 0.2158], ["Si", 0.1667, 0.3333, 0.2158], ["Si", 0.3333, 0.6667, 0.2158], ["Si", 0.3333, 0.1667, 0.2158], ["Si", 0.5, 0.5, 0.2158], ["Si", 0.6667, 0.8333, 0.2158], ["Si", 0.5, 1.0, 0.2158], ["Si", 0.6667, 0.3333, 0.2158], ["Si", 0.8333, 0.6667, 0.2158], ["Si", 0.8333, 0.1667, 0.2158], ["C", 0.1667, 0.6667, 0.2294], ["C", 0.3333, 0.0, 0.2294], ["C", 0.1667, 0.1667, 0.2294], ["C", 0.3333, 0.5, 0.2294], ["C", 0.5, 0.8333, 0.2294], ["C", 0.5, 0.3333, 0.2294], ["C", 0.6667, 0.6667, 0.2294], ["C", 0.8333, 0.0, 0.2294], ["C", 0.6667, 0.1667, 0.2294], ["C", 0.8333, 0.5, 0.2294], ["C", 0.0, 0.8333, 0.2294], ["C", 0.0, 0.3333, 0.2294], ["H", 0.1667, 0.6667, 0.2523], ["H", 0.3333, 0.0, 0.2523], ["H", 0.1667, 0.1667, 0.2523], ["H", 0.3333, 0.5, 0.2523], ["H", 0.5, 0.8333, 0.2523], ["H", 0.5, 0.3333, 0.2523], ["H", 0.6667, 0.6667, 0.2523], ["H", 0.8333, 0.0, 0.2523], ["H", 0.6667, 0.1667, 0.2523], ["H", 0.8333, 0.5, 0.2523], ["H", 0.0, 0.8333, 0.2523], ["H", 0.0, 0.3333, 0.2523], ["Sc", 0.0984, 0.434, 0.7046], ["Sc", 0.5288, 0.2717, 0.7497], ["O", 0.1183, 0.1162, 0.6748], ["O", 0.6617, 0.327, 0.9643], ["O", 0.3745, 0.8448, 0.9109], ["O", 0.6687, 0.8586, 0.6226], ["Sc", 0.8132, 0.2971, 0.7695], ["O", 0.2213, 0.5181, 0.9058], ["O", 0.8289, 0.6655, 0.9636], ["O", 0.5436, 0.9636, 0.8391], ["Ba", 0.8251, 0.3805, 0.9177], ["O", 0.169, 0.8343, 0.6233], ["O", 0.5234, 0.5097, 0.6221], ["Sc", 0.5764, 0.9215, 0.7646], ["O", 0.4678, 0.1445, 0.9128], ["Sc", 0.1828, 0.4993, 0.9474], ["O", 0.003, 0.516, 0.6245], ["O", 0.7135, 0.4688, 0.6688], ["O", 0.7126, 0.3081, 0.7324], ["Sc", 0.337, 0.9531, 0.7076], ["Sc", 0.2088, 0.6938, 0.6561], ["O", 0.9446, 0.2806, 0.6776], ["Sc", 0.8574, 0.0142, 0.89], ["Sc", 0.0059, 0.7113, 0.7075], ["Sc", 0.6295, 0.535, 0.6994], ["O", 0.8377, 0.1653, 0.6233], ["O", 0.0172, 0.4508, 0.7851], ["Sc", 0.1135, 0.3419, 0.7634], ["O", 0.1449, 0.8429, 0.6789], ["O", 0.6862, 0.0362, 0.9018], ["O", 0.4271, 0.3767, 0.6759], ["O", 0.1513, 0.8296, 0.9642], ["O", 0.0115, 0.0083, 0.6233], ["Sc", 0.6472, 0.021, 0.6461], ["O", 0.9318, 0.2653, 0.7377], ["O", 0.5532, 0.7516, 0.7421], ["O", 0.2838, 0.8773, 0.861], ["O", 0.6604, 0.8446, 0.9641], ["Ba", 0.0313, 0.8423, 0.8558], ["O", 0.3234, 0.3063, 0.9134], ["O", 0.1473, 0.9755, 0.9175], ["O", 0.7299, 0.9829, 0.6829], ["O", 0.3228, 0.154, 0.9646], ["O", 0.2753, 0.6126, 0.8435], ["Sc", 0.9669, 0.8319, 0.9401], ["Sc", 0.9217, 0.1634, 0.8227], ["O", 0.2414, 0.5352, 0.6747], ["Sc", 0.4992, 0.3222, 0.9424], ["O", 0.6189, 0.443, 0.9074], ["Sc", 0.2293, 0.6846, 0.8825], ["Sc", 0.6295, 0.168, 0.8227], ["O", 0.6679, 0.1988, 0.6698], ["O", 0.9047, 0.0126, 0.8497], ["O", 0.9992, 0.9995, 0.965], ["Sc", 0.527, 0.2785, 0.653], ["Sc", 0.3402, 0.8074, 0.8251], ["O", 0.5205, 0.4443, 0.736], ["Sc", 0.6478, 0.0035, 0.9444], ["Ba", 0.5667, 0.6549, 0.9223], ["O", 0.3483, 0.1213, 0.7318], ["Sc", 0.4919, 0.011, 0.8795], ["O", 0.6109, 0.2595, 0.787], ["Sc", 0.2856, 0.2227, 0.7025], ["Sc", 0.0282, 0.502, 0.8323], ["O", 0.8362, 0.3031, 0.8296], ["Sc", 0.7583, 0.1705, 0.7062], ["Sc", 0.4659, 0.2973, 0.8819], ["O", 0.5423, 0.2013, 0.8575], ["O", 0.0077, 0.494, 0.9632], ["Sc", 0.1911, 0.3421, 0.8846], ["O", 0.3701, 0.1054, 0.6766], ["O", 0.4925, 0.4833, 0.9646], ["O", 0.747, 0.0935, 0.7883], ["O", 0.346, 0.3548, 0.8559], ["O", 0.2092, 0.5569, 0.7412], ["O", 0.3468, 0.1735, 0.6224], ["Sc", 0.4001, 0.5399, 0.7454], ["O", 0.1619, 0.7955, 0.737], ["O", 0.3334, 0.6608, 0.6239], ["Sc", 0.3177, 0.9648, 0.9363], ["O", 0.3839, 0.8246, 0.7825], ["O", 0.3402, 0.6614, 0.9657], ["O", 0.1201, 0.7078, 0.8119], ["O", 0.4943, 0.0074, 0.6214], ["Sc", 0.3908, 0.5218, 0.652], ["Sc", 0.1548, 0.1569, 0.9374], ["O", 0.8139, 0.16, 0.964], ["O", 0.5565, 0.6593, 0.6795], ["O", 0.5575, 0.0004, 0.7272], ["O", 0.0092, 0.5524, 0.6858], ["O", 0.2213, 0.3401, 0.7262], ["O", 0.0795, 0.3415, 0.8481], ["O", 0.0975, 0.2285, 0.7992], ["O", 0.1643, 0.3212, 0.9656], ["O", 0.4841, 0.9964, 0.966], ["O", 0.8229, 0.7075, 0.7061], ["Ba", 0.8066, 0.7657, 0.6521], ["O", 0.6849, 0.3371, 0.6212], ["Sc", 0.0189, 0.1883, 0.6491], ["Sc", 0.2596, 0.4036, 0.8229], ["Sc", 0.5535, 0.8235, 0.7008], ["O", 0.0202, 0.5928, 0.8719], ["O", 0.0292, 0.1852, 0.9074], ["O", 0.3993, 0.8395, 0.6794], ["Sc", 0.1994, 0.0108, 0.6498], ["Sc", 0.8498, 0.3974, 0.6558], ["Sc", 0.1751, 0.6822, 0.7693], ["O", 0.3291, 0.4774, 0.7839], ["O", 0.8418, 0.8364, 0.9069], ["O", 0.1775, 0.3368, 0.624]]}, "definitions": "The barrier for holes is the channel's valence edge less the insulator's, and that for electrons is the insulator's conduction edge less the channel's. By our own rule, the glass's valence edge passes over one filled level for every 20 anions, which in oxides usually puts it 0.2 to 0.7 eV under the highest, and with nitrogen can put it further. Its conduction edge passes over up to as many empty levels that are spread over fewer than ten atoms.", "run_times": ["r²SCAN and HSE06 on the channel's crystal (8 atoms): 8 s on 16 vCPUs (Intel Xeon).", "melt, quench and vibrations of the glass with PET-MAD, 6 runs (103 atoms): 1,893 to 2,039 s each on 4 vCPUs (AMD EPYC).", "r²SCAN relaxation of the glass in the DFT code, 6 runs (103 atoms): 103 to 408 s each on 16 vCPUs (AMD EPYC).", "levels of the glass in the DFT code, once with HSE06 and twice with dielectric-dependent PBE0, 6 runs (103 atoms): 281 to 485 s each on 16 vCPUs (AMD EPYC).", "melt and quench of the insulator on the channel with PET-MAD, 10 runs (278 atoms): 634 to 1,672 s each on 16 vCPUs (AMD EPYC, Intel Xeon).", "r²SCAN relaxation of the stack in the DFT code, 10 runs (374 atoms): 178 to 445 s each on 16 vCPUs (AMD EPYC, Intel Xeon)."]}